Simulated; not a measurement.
{"formula": "Ti5Sn2", "space_group": "C2/m", "property": "orbital make-up of the electronic states", "method": {"name": "r²SCAN, with Löwdin's projections of the states", "program": "our DFT code", "known_error": "In our tests on 61 crystals, our DFT code and VASP agreed within 0.05 eV on a centre and 1 point on a share nine times in ten, but another choice of orbitals often changes a share by 10 to 60% of itself, and typically moves a centre by 0.1 eV, or by 0.3 for an early metal's d and 0.7 for a metal's p."}, "notes": ["Our DFT code projects the states on free atoms' orbitals, made orthogonal by Löwdin's method, and our own script averages over energy, so counts and shares are approximate.", "A shell's centre is the mean energy of the middle 80% of its filled states, over all its element's atoms, and its marks are the means around their 10% and 90% points. Its count includes its share of the bonds, so a formally empty shell has one too.", "Energies are from the Fermi level, and states are counted down to −17 eV. A shell may have gaps between its marks, so its centre is a mean and needn't be a level. Weight in a distant band can pull a mark far out, and the centre too.", "Densities of states are of both spins, and are converged to about 5%, except beside narrow peaks and in dips. Those at the Fermi level are averaged over about 0.1 eV, so beside a steep edge they take in its tail.", "The rest of the states lies in shells that aren't named, such as most elements' outer s, or in no orbital, as between the atoms. Most metals' empty p shells aren't projected on, so their neighbours' counts and shares take in part of that weight.", "These states are calculated without spin–orbit coupling, which would split Sn 5p.", "The remaining notes are on the crystal's structure and ground state.", "r²SCAN can give a metal moments that are too large, or that the real one lacks, and can choose the wrong order."], "caution": "The crystal's structure or ground state is in some doubt; see the notes after the results.", "structure": {"cell": {"a": 9.786, "b": 3.758, "c": 6.989, "beta": 96.17}, "sites": [["Ti", "2a", 0, 0, 0], ["Ti", "4i", 0.1449, 0, 0.4251], ["Ti", "4i", 0.2921, 0, 0.8626], ["Sn", "4i", 0.4217, 0, 0.2772]], "relaxed_in": "r²SCAN", "starting_structure": "a calculated one from the Alexandria database"}, "values": {"filled_shells": {"Ti 3d": {"electrons_per_atom": 2.9, "centre_eV": -1.33, "lower_mark_eV": -3.6, "upper_mark_eV": -0.4}, "Sn 5s": {"electrons_per_atom": 1.4, "centre_eV": -8.22, "lower_mark_eV": -9.5, "upper_mark_eV": -5.1}, "Sn 5p": {"electrons_per_atom": 3.2, "centre_eV": -3.14, "lower_mark_eV": -5.1, "upper_mark_eV": -1.1}}, "states_at_the_fermi_level_per_eV_per_atom": 0.73, "mean_states_per_eV_per_atom_in_ranges_from_the_fermi_level": {"−1.5 to 0 eV": 1.13, "−0.3 to 0 eV": 0.57, "0 to 0.3 eV": 0.88, "0 to 1.5 eV": 1.04}, "shares_at_the_fermi_level_percent": {"Ti 3d": 88, "Sn 5p": 5, "Sn 5s": 1, "the rest": 7}, "states_at_the_fermi_level_per_eV_per_atom_of_its_element": {"Ti 3d": 0.9, "Sn 5s": 0.013, "Sn 5p": 0.13}}, "ground_state": {"method": "r²SCAN", "program": "our DFT code", "energy_above_hull_meV_per_atom": 32, "magnetic_order": "antiferromagnetic"}, "notes_on_the_results": {"notes": ["Within 1.5 eV of the Fermi level the density of states, per eV and atom and averaged over about 0.1 eV, is highest (1.56) at −0.90 eV. It stays above half of that from −1.58 to −0.38 eV, which reaches beyond those 1.5 eV. Within 1.5 eV of the Fermi level it is lowest (0.53) at −0.15 eV.", "The remaining notes are on the crystal's structure and ground state.", "In its magnetic order, a distortion strains the crystal by up to 0.4% and shifts atoms by up to 0.02 Å, which is averaged out in the structure that is given."]}, "run_times": {"this_property": ["Our DFT code, r²SCAN single point with density of states (14 atoms, 240 k-points, 1,650-point k-mesh for the density of states, spin-polarised): 3.1 min on 16 vCPUs (AMD EPYC)."]}}